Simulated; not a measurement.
{"formula": "Pd5Te", "space_group": "Cmmm", "property": "relaxed structure and formation energy", "method": {"name": "r²SCAN", "program": "dft", "known_error": "On alloys and other crystals with few anions or none in our tests, it missed measured formation enthalpies by 0.05 eV per atom and volumes by 1.5% on average. Its competing phases and elements may have used one too. Put on one zero, their energies agreed within 0.13 meV per atom in nine of ten, but about one magnetic run in fifty ended in another state."}, "notes": ["A learned potential took the relaxation's first steps, and DFT finished it. No distortion of lower symmetry was looked for, except any that an order of spins or orbitals brings, so the crystal may be unstable against one.", "The values with spin–orbit coupling rest on a further run, with no atom moved. All the others leave it out.", "The hull is built from a list of measured and predicted phases of these elements, in the same method. Most of those were relaxed by a learned potential and then loosely by DFT, which in a few left the potential's cell as it was.", "In our tests the cohesive energies of 22 transition metals missed by 0.4 eV per atom on average, and a compound carries its elements' errors in proportion.", "The states at the Fermi level are averaged over about 0.1 eV.", "A label such as Pd1 counts that element's sites, in the structure's order.", "The formation energy is relative to fcc Pd (ferromagnetic in r²SCAN, unlike the real metal; the moments lower that metal by about 10 meV per Pd atom) and trigonal Te."], "values": {"formation_energy_eV_per_atom": -0.162, "energy_above_hull_meV_per_atom": 46, "cohesive_energy_eV_per_atom": 3.96, "band_gap_eV": 0.0, "states_at_fermi_level_per_eV_per_atom": 0.61, "unenhanced_sommerfeld_coefficient_mJ_per_K2_per_mol_of_atoms": 1.44, "density_g_per_cm3": 11.42, "volume_Å3_per_atom": 15.99, "magnetic_order": "none", "formation_energy_with_spin_orbit_eV_per_atom": -0.154, "band_gap_with_spin_orbit_eV": 0.0, "states_at_fermi_level_with_spin_orbit_per_eV_per_atom": 0.62, "dimensions_of_bonding": 3, "is_polar": false, "nearest_neighbours_Å": {"Pd–Pd": 2.78, "Pd–Te": 2.78}, "neighbours": {"Pd1": "8 Pd (4 at 2.80 and 4 at 2.81 Å) and 4 Te at 2.89 Å", "Pd2": "10 Pd at 2.78 to 2.89 Å and 2 Te at 2.78 Å", "Pd3": "10 Pd at 2.78 to 2.89 Å and 2 Te at 2.83 Å", "Te": "12 Pd (4 at 2.78, 4 at 2.83 and 4 at 2.89 Å) [TePd₁₂ cuboctahedron]"}, "lowest_mixture_of_other_formulas": [{"formula": "Pd13Te3", "space_group": "Fd-3m", "share_of_atoms": 0.889, "formation_energy_eV_per_atom": -0.216, "structure_is_from": "the Materials Project"}, {"formula": "Pd", "share_of_atoms": 0.111}], "energy_above_that_mixture_meV_per_atom": 30}, "measured": ["Measured on Pd5Te (phase not stated): band gap 0 eV (a metal, no gap)."], "structure": {"cell": {"a": 4.131, "b": 11.466, "c": 4.05}, "sites": [["Pd", "2a", 0, 0, 0], ["Pd", "4i", 0, 0.334, 0], ["Pd", "4j", 0, 0.1683, 0.5], ["Te", "2c", 0.5, 0, 0.5]], "relaxed_in": "r²SCAN", "before_relaxation": {"source": "a calculated one from the Alexandria database", "space_group": "Cmmm", "cell": {"a": 4.156, "b": 11.534, "c": 4.109}, "sites": [["Pd", "2a", 0, 0, 0], ["Pd", "4i", 0, 0.3336, 0], ["Pd", "4j", 0, 0.1674, 0.5], ["Te", "2c", 0.5, 0, 0.5]]}}, "notes_on_the_results": {"notes": ["Through its 4 Te, Pd1 shares edges with 12 Pd, and corners with 20 Pd (Pd–Te–Pd 121 to 180°). Through their 2 Te, Pd2 and Pd3 each share edges with 3 Pd, and corners with 16 Pd (Pd–Te–Pd 62 to 180°).", "The crystal lies 46 meV per atom above another structure of this formula, one built by analogy with a form of Pd₅As, in space group C2/m. That structure has a formation energy of −0.208 eV per atom and 16.2 Å³ per atom, and is listed with 12 atoms in its primitive cell. On its own mesh of k-points, that structure's gap is zero in r²SCAN.", "No lower state came from starting with parallel spins."]}, "run_times": {"relaxation_and_ground_state": ["The learned potential PET-MAD, first guess at the structure, which DFT may not use (6 atoms): 13 s on 4 vCPUs (AMD EPYC).", "r²SCAN single point, 5 runs (6 atoms): from 9 s (324 k-points, light settings) to 16 s (864 k-points) on 4 vCPUs (AMD EPYC), summing to 61 s.", "r²SCAN relaxation (6 atoms, 400 k-points, 6 steps): 21 s on 4 vCPUs (AMD EPYC).", "r²SCAN single point with band energies (6 atoms, 480 k-points, bands at 347 k-points): 13 s on 16 vCPUs (AMD EPYC).", "r²SCAN single point with density of states (6 atoms, 192 k-points, 1,536-point k-mesh for the density of states): 16 s on 4 vCPUs (AMD EPYC).", "r²SCAN+SOC single point with density of states (6 atoms, 192 k-points, 1,536-point k-mesh for the density of states): 25 s on 16 vCPUs (AMD EPYC).", "Together these used 18 vCPU-minutes."]}}